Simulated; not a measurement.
{"formula": "Rb2Sb4S7", "space_group": "P-1", "property": "electric field gradients and quadrupole couplings", "method": {"name": "r²SCAN+rVV10", "program": "dft", "known_error": "In our tests on 74 crystals, 83 quadrupole couplings of various elements lay typically 10% from the measured ones, and within 25% four times in five, though small ones can be far off."}, "notes": ["The gradients are for atoms at rest. Vzz is the tensor's principal value of largest size. A coupling is the size of eQVzz/h, for the isotope's tabulated quadrupole moment Q (Stone, IAEA, INDC(NDS)-0833, 2021). A site's number counts its element's sites in the structure's order.", "Spin–orbit coupling is left out, which can move the gradients at and beside Sb. In our tests it moved some heavy elements' by next to nothing, and Bi's in Bi₂Se₃ by over half.", "The remaining notes are on the crystal's structure and ground state.", "The gap in r²SCAN+rVV10 is typically 20 to 30% too narrow, by our tests."], "caution": "Some of these results are doubtful; see the notes after them.", "structure": {"cell": {"a": 7.879, "b": 9.524, "c": 11.21, "alpha": 83.46, "beta": 84.52, "gamma": 70.67}, "sites": [["Rb", "2i", 0.1183, 0.216, 0.4504], ["Rb", "2i", 0.2333, 0.7986, 0.8772], ["Sb", "2i", -0.014, 0.3047, 0.7675], ["Sb", "2i", 0.2392, 0.3417, 0.0379], ["Sb", "2i", 0.3553, 0.9157, 0.1713], ["Sb", "2i", 0.4607, 0.4752, 0.662], ["S", "2i", 0.0366, 0.5552, 0.8379], ["S", "2i", 0.0682, 0.9473, 0.2857], ["S", "2i", 0.1372, 0.1546, 0.9482], ["S", "2i", 0.2741, 0.5248, 0.4674], ["S", "2i", 0.3215, 0.6042, 0.1445], ["S", "2i", 0.3879, 0.1554, 0.2121], ["S", "2i", 0.453, 0.2177, 0.6617]], "relaxed_in": "r²SCAN+rVV10", "starting_structure": "a calculated one from the Materials Project"}, "values": {"sites": {"Rb1": {"Vzz_1e21_V_per_m2": -3.48, "asymmetry": 0.89, "isotope": "87Rb", "quadrupole_coupling_size_MHz": 11.2, "highest_NQR_line_MHz": 6.3}, "Rb2": {"Vzz_1e21_V_per_m2": -4.03, "asymmetry": 0.89, "isotope": "87Rb", "quadrupole_coupling_size_MHz": 13.0, "highest_NQR_line_MHz": 7.32}, "Sb1": {"Vzz_1e21_V_per_m2": -24.6, "asymmetry": 0.28, "Vzz_axis": "at 39° to its shortest bond (to S)", "isotope": "121Sb", "quadrupole_coupling_size_MHz": 322, "highest_NQR_line_MHz": 95.2}, "Sb2": {"Vzz_1e21_V_per_m2": -23.9, "asymmetry": 0.22, "Vzz_axis": "at 36° to its shortest bond (to S)", "isotope": "121Sb", "quadrupole_coupling_size_MHz": 314, "highest_NQR_line_MHz": 93.3}, "Sb3": {"Vzz_1e21_V_per_m2": -25.7, "asymmetry": 0.17, "Vzz_axis": "at 52° to its shortest bond (to S)", "isotope": "121Sb", "quadrupole_coupling_size_MHz": 338, "highest_NQR_line_MHz": 101}, "Sb4": {"Vzz_1e21_V_per_m2": -24.5, "asymmetry": 0.44, "Vzz_axis": "at 47° to its shortest bond (to S)", "isotope": "121Sb", "quadrupole_coupling_size_MHz": 322, "highest_NQR_line_MHz": 93.3}, "S1": {"Vzz_1e21_V_per_m2": 11.3, "asymmetry": 0.39, "isotope": "33S", "quadrupole_coupling_size_MHz": 19.0, "highest_NQR_line_MHz": 9.71}, "S2": {"Vzz_1e21_V_per_m2": -12.5, "asymmetry": 0.85, "isotope": "33S", "quadrupole_coupling_size_MHz": 21.0, "highest_NQR_line_MHz": 11.7}, "S3": {"Vzz_1e21_V_per_m2": -13.9, "asymmetry": 0.57, "isotope": "33S", "quadrupole_coupling_size_MHz": 23.3, "highest_NQR_line_MHz": 12.3}, "S4": {"Vzz_1e21_V_per_m2": -12.3, "asymmetry": 0.65, "isotope": "33S", "quadrupole_coupling_size_MHz": 20.6, "highest_NQR_line_MHz": 11.0}, "S5": {"Vzz_1e21_V_per_m2": 10.6, "asymmetry": 0.55, "isotope": "33S", "quadrupole_coupling_size_MHz": 17.7, "highest_NQR_line_MHz": 9.3}, "S6": {"Vzz_1e21_V_per_m2": -14.0, "asymmetry": 0.58, "isotope": "33S", "quadrupole_coupling_size_MHz": 23.5, "highest_NQR_line_MHz": 12.4}, "S7": {"Vzz_1e21_V_per_m2": -14.5, "asymmetry": 0.46, "isotope": "33S", "quadrupole_coupling_size_MHz": 24.3, "highest_NQR_line_MHz": 12.6}}}, "ground_state": {"method": "r²SCAN+rVV10", "program": "dft", "energy_above_hull_meV_per_atom": 14, "magnetic_order": "none"}, "notes_on_the_results": {"notes": ["By Löwdin's projections, Sb1's p orbital along the axis of Vzz holds 0.97 electrons, and the two across it 0.74 each on average; Sb3's p orbital along the axis of Vzz holds 1.02 electrons, and the two across it 0.74 each on average; Sb4's p orbital along the axis of Vzz holds 0.99 electrons, and the two across it 0.74 each on average. These counts move charge from anions to cations, so they compare only between sites with like neighbours, and to about 0.03 electron. In our tests such counts followed large changes of a gradient, but not always those of about 10%.", "Where the asymmetry is near 1, Vzz's sign and axis say little.", "The remaining notes are on the crystal's structure and ground state.", "The crystal lies 14 meV per atom above another structure of this formula, one built by analogy with a form of K₂Sb₄S₇, in space group C2/c."]}, "run_times": {"this_property": ["r²SCAN+rVV10 single point with electric field gradients (26 atoms, 60 k-points): 26 s on 16 vCPUs (AMD EPYC).", "r²SCAN+rVV10 single point (26 atoms, 60 k-points): 46 s on 16 vCPUs (AMD EPYC).", "Together these used 19 vCPU-minutes."]}}